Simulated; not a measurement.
{"formula": "CaIr2In7", "space_group": "I4/mmm", "property": "relaxed structure and formation energy", "method": {"name": "r²SCAN", "program": "dft", "known_error": "On alloys and other crystals with few anions or none in our tests, it missed measured formation enthalpies by 0.05 eV per atom and volumes by 1.5% on average. Its competing phases and elements may have used any of our builds. Put on one zero, their energies agreed within 0.13 meV per atom in nine of ten, but about one magnetic run in fifty ended in another state."}, "notes": ["A learned potential took the relaxation's first steps, and DFT finished it. No distortion of lower symmetry was looked for, except any that an order of spins or orbitals brings, so the crystal may be unstable against one.", "The values with spin–orbit coupling rest on a further run, with no atom moved. All the others leave it out.", "The hull is built from a list of measured and predicted phases of these elements, in the same method. Most of those were relaxed by a learned potential and then loosely by DFT, which in a few left the potential's cell as it was.", "In our tests the cohesive energies of 22 transition metals missed by 0.4 eV per atom on average, and a compound carries its elements' errors in proportion.", "The states at the Fermi level are averaged over about 0.1 eV.", "A label such as In1 counts that element's sites, in the structure's order.", "The formation energy is relative to fcc Ca, fcc Ir and tetragonal In.", "Our list of phases has no other structure of this formula, so none was compared."], "values": {"formation_energy_eV_per_atom": -0.354, "energy_above_hull_meV_per_atom": 33, "cohesive_energy_eV_per_atom": 3.67, "band_gap_eV": 0.0, "states_at_fermi_level_per_eV_per_atom": 0.54, "unenhanced_sommerfeld_coefficient_mJ_per_K2_per_mol_of_atoms": 1.26, "density_g_per_cm3": 8.95, "volume_Å3_per_atom": 22.79, "magnetic_order": "none", "formation_energy_with_spin_orbit_eV_per_atom": -0.352, "band_gap_with_spin_orbit_eV": 0.0, "states_at_fermi_level_with_spin_orbit_per_eV_per_atom": 0.52, "dimensions_of_bonding": 3, "is_polar": false, "nearest_neighbours_Å": {"Ir–In": 2.71, "Ca–In": 3.25}, "neighbours": {"Ca": "12 In (4 at 3.25 and 8 at 3.27 Å)", "Ir": "8 In (4 at 2.71 and 4 at 2.82 Å) [cube]", "In1": "4 Ca at 3.25 Å and 8 In at 3.27 Å [cuboctahedron]", "In2": "4 Ir at 2.82 Å and 6 In (2 at 3.07 and 4 at 3.25 Å)", "In3": "2 Ir at 2.71 Å (116° apart), 7 In (1 at 3.07, 4 at 3.25 and 2 at 3.27 Å) and 2 Ca at 3.27 Å"}, "shortest_distances_of_other_pairs_Å": {"Ca–Ir": 3.75}, "lowest_mixture_of_other_formulas": [{"formula": "CaIrIn4", "space_group": "Pmma", "share_of_atoms": 0.6, "formation_energy_eV_per_atom": -0.466, "structure_is_from": "the Materials Project"}, {"formula": "IrIn3", "space_group": "Pnma", "share_of_atoms": 0.4, "formation_energy_eV_per_atom": -0.269, "structure_is_from": "the Materials Project"}], "energy_above_that_mixture_meV_per_atom": 33}, "structure": {"cell": {"a": 4.601, "c": 21.533}, "sites": [["Ca", "2a", 0, 0, 0], ["Ir", "4e", 0, 0, 0.1741], ["In", "2b", 0, 0, 0.5], ["In", "4d", 0, 0.5, 0.25], ["In", "8g", 0, 0.5, 0.1076]], "relaxed_in": "r²SCAN", "before_relaxation": {"source": "a calculated one, made by putting other elements into a structure from the Materials Project or the Crystallography Open Database and relaxing it with the learned potential PET-OMat", "space_group": "I4/mmm", "cell": {"a": 4.667, "c": 21.655}, "sites": [["Ca", "2a", 0, 0, 0], ["Ir", "4e", 0, 0, 0.1745], ["In", "2b", 0, 0, 0.5], ["In", "4d", 0, 0.5, 0.25], ["In", "8g", 0, 0.5, 0.1076]]}}, "notes_on_the_results": {"notes": ["No lower state came from starting with parallel or opposed spins."]}, "run_times": {"relaxation_and_ground_state": ["r²SCAN single point, 7 runs (10 atoms): from 9 s (144 k-points, light settings) to 20 s (144 k-points, spin-polarised, light settings) on 4 vCPUs (AMD EPYC), summing to 96 s.", "r²SCAN single point, 4 runs (20 atoms, spin-polarised, light settings): from 9 s (72 k-points) to 15 s (100 k-points) on 16 vCPUs (AMD EPYC), summing to 46 s.", "r²SCAN relaxation (10 atoms, 243 k-points, 4 steps): 9 s on 16 vCPUs (AMD EPYC).", "r²SCAN single point with band energies (10 atoms, 243 k-points, bands at 127 k-points): 12 s on 16 vCPUs (AMD EPYC).", "r²SCAN single point with density of states (10 atoms, 147 k-points, 1,176-point k-mesh for the density of states): 13 s on 16 vCPUs (AMD EPYC).", "r²SCAN+SOC single point with density of states (10 atoms, 147 k-points, 1,176-point k-mesh for the density of states): 38 s on 16 vCPUs (AMD EPYC).", "Together these used 38 vCPU-minutes."]}}